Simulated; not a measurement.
{"formula": "Zr6Pt7Al16", "space_group": "Fm-3m", "property": "phonon-limited electrical resistivity", "method": {"name": "Harmonic phonons and their coupling to the electrons by linear response in r²SCAN, without spin–orbit coupling, and then the Boltzmann equation, whose result our own script scales to the converged plasma energy", "program": "dft", "known_error": "In our tests it gave 0.35 to 1.6 times the measured resistivities of 37 compounds, and typically 0.85 times."}, "notes": ["The mesh of phonons stands for a supercell 12 Å wide. The electrons' smearing of 0.4 eV, with which the phonons were calculated, can hide a weak charge-density wave. For the sums over the Fermi surface, the phonons and their coupling were interpolated onto a much denser mesh.", "The wire is a square one along an edge of the cubic cell, whose walls scatter every electron diffusely. Wires in other directions may differ: in our two tests on cubic metals, they gave up to 7% more in NiAl, and about twice as much in ReO₃.", "Spin–orbit coupling is left out, which may matter with Pt.", "In our tests on 20 superconductors, λ in r²SCAN was typically 1.5 times the value inferred from experiment."], "values": {"resistivity_300K_microohm_cm": 66, "resistivity_rise_300K_percent_per_K": 0.37, "resistivity_77K_microohm_cm": 11, "resistivity_of_8nm_wire_along_best_of_three_axes_300K_microohm_cm": 110, "current_weighted_mean_free_path_300K_nm": 6.1, "drude_lifetime_300K_fs": 9.8, "electronic_thermal_conductivity_by_wiedemann_franz_300K_W_per_m_K": 11, "plasma_energy_eV": 2.7, "root_mean_square_fermi_speed_1e6_m_per_s": 0.37, "states_of_both_spins_at_fermi_level_per_eV_per_atom": 0.35, "electron_phonon_coupling_lambda": 0.53, "transport_electron_phonon_coupling": 0.44, "phonon_energy_below_which_half_of_the_transport_coupling_lies_meV": 14, "phonon_energy_below_which_half_of_the_resistivity_at_77K_lies_meV": 9.4}, "structure": {"cell": {"a": 12.353}, "sites": [["Zr", "24e", 0.3137, 0, 0], ["Pt", "4a", 0, 0, 0], ["Pt", "24d", 0, 0.25, 0.25], ["Al", "32f", 0.1202, 0.1202, 0.1202], ["Al", "32f", 0.3341, 0.3341, 0.3341]], "relaxed_in": "r²SCAN", "starting_structure": "a calculated one from the Materials Project"}, "ground_state": {"method": "r²SCAN", "program": "dft", "energy_above_hull_meV_per_atom": 0, "magnetic_order": "none"}, "notes_on_the_results": {"notes": ["In μΩ cm, the resistivity is 1207 times the transport coupling, λ_tr, over the square of the plasma energy in eV, times 0.95 for how fully 300 K excites the phonons, and times 0.98 for the rest: the current favours the states that scatter least, and the bands change within kT of the Fermi level. The rise with temperature and the value at 77 K are by Ziman's formula, which at 77 K lay 10 to 80% above the full Boltzmann equation in our tests.", "The mean free path isn't scaled to the converged plasma energy, and its convergence with the mesh for the Fermi surface wasn't checked. With an eighth of the points on the mesh for the Fermi surface, the resistivity comes out 11% higher, and the wire's differs by 2%. The density of states on the mesh for the Fermi surface is 4% below the converged one, so λ is probably about as much too low. The figure that is given for the states at the Fermi level is the converged one, and not the mesh's. There were 2 runs, in which the phonons' mesh, the k-points and the Fermi surface's mesh stood for supercells of the following widths. At 12, 37 and 99 Å, the Fermi surface wasn't well resolved, and λ was 0.63. The run at 12, 37 and 148 Å gave this result. The phonons' own mesh wasn't refined. At q = (0.5, 0.5, 0.5) in the reciprocal axes of the cell that is given, where a distortion would double the primitive cell, the phonons are merely interpolated, so an instability there could be missed."]}, "run_times": {"this_property": ["r²SCAN single point (29 atoms, 3×3×3 k-mesh): 9 s on 4 vCPUs (Intel Xeon).", "r²SCAN single point (29 atoms, 6×6×6 k-mesh): 5 s on 16 vCPUs (AMD EPYC).", "r²SCAN relaxation (29 atoms, 5×5×5 k-mesh, 3 steps): 5 s on 16 vCPUs (AMD EPYC).", "r²SCAN DFPT electron–phonon coupling with its ground state, Boltzmann resistivity and Eliashberg equations, 2 runs (29 atoms, 108 k-points, 4-point q-mesh): 5.5 h (6,912-point fine k- and q-mesh) and 5.5 h (2,048-point fine k- and q-mesh) on 60 vCPUs (Intel Xeon).", "Together these used 661 vCPU-hours."]}}